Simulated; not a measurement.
{"material": "amorphous P₀.₉B₀.₁O₂.₄ on Ge", "family": "amorphous insulators on silicon, germanium and other cubic channels", "design": {"channel": "Ge", "host": "P", "guest": "B", "share": 0.1, "nitrogen": 0}, "what": "one cell of amorphous P₀.₉B₀.₁O₂.₄", "formula": "B3O77P29", "method": "Quenched from the melt with the learned potential PET-MAD, which also gave the vibrations, and relaxed with its cell in r²SCAN (our DFT code). The gap with vibrations is from one snapshot, so its difference from the gap at rest is noisy. A gap is at Γ. It passes over one filled level for every 20 anions, and up to as many empty ones that are spread over fewer than ten atoms. The optical permittivity is from r²SCAN in VASP.", "check_against_measurements": {"summary": "This method failed its check, against internal photoemission from one group on 12 channels and photoemission from seven groups on silicon. Between channels, a change in the insulator's conduction edge over the channel's valence edge was 0.68 eV off (root mean square), where 0.5 was allowed and predicting no change gives 0.70. A change of insulator was 0.69 eV off for electrons, against 0.64, and 0.87 for holes, against 0.92. Without silica, both were about twice as far off as predicting no change. Against internal photoemission, the conduction edges of insulators other than silica lay 0.5 eV too low on silicon, on average, and 0.5 eV too high on germanium. Barriers for holes were 0.7 eV too high on average, and Al₂O₃'s and HfO₂'s on silicon 0.9 to 2.3 eV too high. Nine of the alloy channels weren't compared, SiGe among them. The channel's gap, which the barrier for electrons subtracts, is unchecked, as are the density, the permittivity and the bonds.", "properties": {}}, "caveats": ["By our own rule, a cell is partly crystallised if its cations' strongest Bragg peak is over half a perfect crystal's. Glassy ones have 0.15 to 0.4 of it, and some lie between.", "The hybrid's gaps of these glasses can miss those of real films by about 2 eV either way. Silica's is 9.9 eV against a measured 8.9 (Afanas'ev and Stesmans, 2000)."], "quench_ps": 15.0, "partly_crystallised": false, "density_g_cm3": 1.947, "optical_permittivity_zz": 1.979, "gap_ev": {"r2scan": 5.35, "hse06": 6.503, "dielectric_dependent_pbe0": 10.06, "dielectric_dependent_pbe0_with_vibrations": 9.866}, "cations": {"B": {"anions_around": 4.0, "median_bond_angstrom": 1.471}, "P": {"anions_around": 4.0, "median_bond_angstrom": 1.573}}, "largest_force_left_ev_angstrom": 0.048, "structure_from_learned_potential": {"lattice_angstrom": [[12.446, 0.0, 0.0], [0.0, 12.446, 0.0], [0.0, 0.0, 12.446]], "sites_fractional": [["P", 0.4209, 0.2134, 0.3392], ["O", 0.5732, 0.2409, 0.7205], ["P", 0.0296, 0.2548, 0.437], ["O", 0.1678, 0.9515, 0.6036], ["O", 0.2487, 0.2896, 0.6034], ["O", 0.8417, 0.0045, 0.8102], ["O", 0.967, 0.9956, 0.5883], ["O", 0.9384, 0.9184, 0.9739], ["O", 0.7025, 0.108, 0.0734], ["P", 0.4355, 0.6107, 0.4031], ["O", 0.8369, 0.7883, 0.6176], ["O", 0.5021, 0.3919, 0.8494], ["O", 0.2701, 0.1052, 0.5292], ["O", 0.4427, 0.6161, 0.6536], ["P", 0.856, 0.5792, 0.7301], ["P", 0.383, 0.7193, 0.6048], ["O", 0.6139, 0.7362, 0.9743], ["O", 0.2335, 0.4075, 0.7502], ["P", 0.2562, 0.2222, 0.5028], ["P", 0.7588, 0.7072, 0.5669], ["O", 0.6978, 0.4188, 0.8396], ["O", 0.7502, 0.8649, 0.9097], ["O", 0.1605, 0.2455, 0.4259], ["O", 0.6391, 0.7488, 0.5857], ["O", 0.3552, 0.583, 0.3246], ["O", 0.9525, 0.1494, 0.8995], ["O", 0.0251, 0.8198, 0.6503], ["P", 0.2378, 0.0976, 0.0353], ["O", 0.6714, 0.7909, 0.2745], ["O", 0.4833, 0.2063, 0.9051], ["O", 0.2433, 0.2185, 0.0806], ["O", 0.9939, 0.3645, 0.448], ["O", 0.3342, 0.0919, 0.9546], ["O", 0.3597, 0.1359, 0.2785], ["P", 0.5836, 0.8235, 0.6747], ["P", 0.5947, 0.2872, 0.3276], ["P", 0.707, 0.1241, 0.1975], ["O", 0.8665, 0.4522, 0.7298], ["O", 0.4919, 0.0024, 0.8609], ["O", 0.0587, 0.985, 0.7702], ["O", 0.9175, 0.1548, 0.704], ["P", 0.0599, 0.9393, 0.6618], ["O", 0.5388, 0.1853, 0.3884], ["P", 0.9308, 0.1925, 0.2275], ["O", 0.0182, 0.182, 0.5432], ["O", 0.879, 0.3818, 0.9327], ["O", 0.773, 0.6679, 0.4589], ["O", 0.5788, 0.4662, 0.6479], ["O", 0.358, 0.2651, 0.4393], ["P", 0.49, 0.272, 0.7947], ["P", 0.4748, 0.4994, 0.6082], ["O", 0.072, 0.473, 0.8551], ["O", 0.5079, 0.0776, 0.054], ["P", 0.5937, 0.4554, 0.9069], ["P", 0.7647, 0.727, 0.2104], ["O", 0.8997, 0.8112, 0.7985], ["O", 0.6034, 0.4482, 0.0224], ["P", 0.8201, 0.4428, 0.8544], ["P", 0.4618, 0.0841, 0.9382], ["O", 0.225, 0.3659, 0.9468], ["P", 0.8568, 0.1294, 0.8112], ["O", 0.1422, 0.1085, 0.9447], ["O", 0.4611, 0.8136, 0.6445], ["P", 0.1762, 0.3246, 0.0593], ["O", 0.1351, 0.0048, 0.4091], ["O", 0.6292, 0.9291, 0.6852], ["O", 0.4754, 0.3156, 0.2802], ["O", 0.2719, 0.7313, 0.6338], ["P", 0.6857, 0.8324, 0.0089], ["P", 0.5395, 0.694, 0.8762], ["O", 0.5518, 0.6455, 0.3562], ["O", 0.8733, 0.7133, 0.2464], ["B", 0.3133, 0.3496, 0.6845], ["O", 0.4952, 0.728, 0.1749], ["O", 0.4124, 0.7091, 0.4805], ["O", 0.5991, 0.7484, 0.7787], ["P", 0.1543, 0.3921, 0.8404], ["P", 0.2211, 0.9791, 0.4845], ["O", 0.1709, 0.399, 0.147], ["B", 0.6068, 0.0334, 0.0926], ["P", 0.062, 0.1986, 0.9188], ["P", 0.8751, 0.9005, 0.8786], ["O", 0.6188, 0.0366, 0.2139], ["O", 0.8224, 0.5763, 0.8542], ["O", 0.7595, 0.6092, 0.6585], ["O", 0.8194, 0.1221, 0.5232], ["P", 0.5818, 0.6982, 0.2459], ["O", 0.949, 0.6514, 0.705], ["O", 0.3186, 0.9153, 0.4744], ["P", 0.9191, 0.1115, 0.5813], ["O", 0.4258, 0.7102, 0.8895], ["O", 0.7648, 0.7853, 0.0925], ["O", 0.8143, 0.1106, 0.2531], ["O", 0.3725, 0.2767, 0.7536], ["B", 0.9296, 0.7743, 0.6904], ["O", 0.6199, 0.9225, 0.0527], ["O", 0.6518, 0.3686, 0.3865], ["O", 0.2246, 0.0131, 0.1122], ["O", 0.6573, 0.2369, 0.2281], ["O", 0.8861, 0.2996, 0.2114], ["O", 0.3761, 0.4287, 0.6274], ["O", 0.0617, 0.2772, 0.0163], ["O", 0.4721, 0.5176, 0.4811], ["O", 0.9964, 0.1277, 0.1546], ["O", 0.1008, 0.2682, 0.8223], ["O", 0.7641, 0.1935, 0.8366], ["O", 0.9845, 0.1798, 0.3484], ["O", 0.5805, 0.5749, 0.8616], ["O", 0.6813, 0.6283, 0.1963]]}, "structure_after_r2scan": {"lattice_angstrom": [[12.576, -0.12, -0.349], [-0.12, 11.875, 0.144], [-0.349, 0.144, 12.361]], "sites_fractional": [["P", 0.4285, 0.2109, 0.3512], ["O", 0.5604, 0.2223, 0.7353], ["P", 0.0374, 0.265, 0.4201], ["O", 0.1655, 0.9409, 0.6049], ["O", 0.2434, 0.2916, 0.5947], ["O", 0.8437, 0.012, 0.8023], ["O", 0.9696, 0.9968, 0.583], ["O", 0.9445, 0.9289, 0.9748], ["O", 0.6826, 0.1273, 0.0786], ["P", 0.4346, 0.6105, 0.3925], ["O", 0.8346, 0.7919, 0.6204], ["O", 0.4935, 0.3847, 0.8522], ["O", 0.2701, 0.0994, 0.5264], ["O", 0.4571, 0.6197, 0.644], ["P", 0.8407, 0.5751, 0.7477], ["P", 0.3846, 0.7202, 0.593], ["O", 0.6142, 0.739, 0.9713], ["O", 0.235, 0.4125, 0.742], ["P", 0.2572, 0.222, 0.4962], ["P", 0.7505, 0.7081, 0.5736], ["O", 0.6876, 0.406, 0.8703], ["O", 0.7523, 0.8761, 0.9166], ["O", 0.1651, 0.2459, 0.4112], ["O", 0.6367, 0.7621, 0.5816], ["O", 0.3609, 0.5803, 0.3046], ["O", 0.9609, 0.1585, 0.8919], ["O", 0.0212, 0.8157, 0.6662], ["P", 0.2456, 0.0786, 0.0381], ["O", 0.6841, 0.7924, 0.2767], ["O", 0.4637, 0.1899, 0.9124], ["O", 0.2725, 0.2105, 0.0548], ["O", 0.0116, 0.382, 0.4279], ["O", 0.3275, 0.046, 0.953], ["O", 0.3779, 0.1127, 0.3035], ["P", 0.5814, 0.8384, 0.6666], ["P", 0.5896, 0.3105, 0.3273], ["P", 0.7002, 0.138, 0.2031], ["O", 0.8454, 0.4423, 0.7497], ["O", 0.4958, 0.9799, 0.8715], ["O", 0.0674, 0.997, 0.7675], ["O", 0.9269, 0.1645, 0.6915], ["P", 0.0611, 0.94, 0.6637], ["O", 0.549, 0.2079, 0.4059], ["P", 0.9224, 0.203, 0.2123], ["O", 0.0231, 0.1917, 0.5304], ["O", 0.8779, 0.3775, 0.9585], ["O", 0.7617, 0.6569, 0.4705], ["O", 0.5809, 0.455, 0.6436], ["O", 0.3612, 0.268, 0.4413], ["P", 0.4777, 0.2592, 0.8013], ["P", 0.4781, 0.4955, 0.6036], ["O", 0.0684, 0.4601, 0.8386], ["O", 0.4963, 0.0571, 0.0647], ["P", 0.5818, 0.4551, 0.9154], ["P", 0.768, 0.7155, 0.2184], ["O", 0.8912, 0.8102, 0.8061], ["O", 0.5784, 0.4578, 0.0319], ["P", 0.81, 0.4323, 0.8773], ["P", 0.4537, 0.0593, 0.9446], ["O", 0.2367, 0.3842, 0.9431], ["P", 0.867, 0.1419, 0.7972], ["O", 0.1395, 0.0853, 0.956], ["O", 0.46, 0.8242, 0.6302], ["P", 0.2043, 0.3226, 0.053], ["O", 0.1221, 0.0019, 0.4095], ["O", 0.6238, 0.9513, 0.6757], ["O", 0.4675, 0.3145, 0.2747], ["O", 0.2772, 0.7183, 0.627], ["P", 0.6919, 0.8331, 0.0139], ["P", 0.5391, 0.7, 0.8687], ["O", 0.5512, 0.6537, 0.3589], ["O", 0.8742, 0.6939, 0.26], ["B", 0.3095, 0.3491, 0.6804], ["O", 0.5026, 0.7436, 0.1712], ["O", 0.4049, 0.7095, 0.4679], ["O", 0.5985, 0.7616, 0.7746], ["P", 0.1611, 0.3912, 0.8324], ["P", 0.2111, 0.9712, 0.4839], ["O", 0.2109, 0.3853, 0.1508], ["B", 0.6021, 0.0331, 0.1036], ["P", 0.0757, 0.1896, 0.9199], ["P", 0.8743, 0.9067, 0.8815], ["O", 0.6195, 0.0406, 0.2247], ["O", 0.8129, 0.5735, 0.8714], ["O", 0.7443, 0.6142, 0.6751], ["O", 0.8249, 0.1284, 0.5076], ["P", 0.5854, 0.7041, 0.2475], ["O", 0.937, 0.6441, 0.7193], ["O", 0.3029, 0.9009, 0.4719], ["P", 0.9253, 0.1187, 0.569], ["O", 0.4266, 0.7143, 0.8761], ["O", 0.7707, 0.7729, 0.0956], ["O", 0.8115, 0.1216, 0.2519], ["O", 0.3621, 0.2663, 0.7522], ["B", 0.9237, 0.7719, 0.7005], ["O", 0.6354, 0.9237, 0.0664], ["O", 0.6378, 0.4118, 0.3703], ["O", 0.2346, 0.0078, 0.1323], ["O", 0.6566, 0.2533, 0.2398], ["O", 0.8815, 0.3165, 0.1969], ["O", 0.3778, 0.4281, 0.6282], ["O", 0.0864, 0.2739, 0.0149], ["O", 0.4655, 0.5114, 0.4749], ["O", 0.9741, 0.1321, 0.1368], ["O", 0.1271, 0.2535, 0.8238], ["O", 0.7799, 0.215, 0.8149], ["O", 0.9884, 0.1882, 0.3313], ["O", 0.5782, 0.5752, 0.8547], ["O", 0.6747, 0.6207, 0.2037]]}, "run_times": ["r²SCAN and HSE06 on the channel's crystal in our DFT code (8 atoms): 44 s on 16 vCPUs (Intel Xeon).", "melt, quench and vibrations of the glass with PET-MAD, 6 runs (109 atoms): 2,769 to 3,545 s each on 4 vCPUs (AMD EPYC).", "r²SCAN relaxation of the glass in our DFT code, 5 runs (109 atoms): 585 to 1,845 s each on 16 vCPUs (AMD EPYC, Intel Xeon).", "levels of the glass in our DFT code, once with HSE06 and twice with dielectric-dependent PBE0, 5 runs (109 atoms): 256 to 562 s each on 16 vCPUs (AMD EPYC, Intel Xeon).", "r²SCAN relaxation of the glass in our DFT code, with no result: 3,229 s on 16 vCPUs (Intel Xeon).", "melt and quench of the insulator on the channel with PET-MAD, 10 runs (240 atoms): 537 to 1,461 s each on 16 vCPUs (AMD EPYC, Intel Xeon).", "r²SCAN relaxation of the stack in our DFT code, 10 runs (240 atoms): 346 to 1,359 s each on 16 vCPUs (AMD EPYC, Intel Xeon)."]}